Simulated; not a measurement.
{"formula": "Ca3MnN3", "space_group": "P6_3/m", "property": "refractive index and optical absorption", "method": {"name": "r²SCAN by independent particles, moved to HSE06's gap, without excitons, local fields, phonons or spin–orbit coupling", "program": "dft", "known_error": "We have no test on magnets, and in our tests on 54 other crystals with direct gaps over 1.2 eV, it missed the refractive index measured below the gap by 3% on average."}, "notes": ["HSE06 can hold up moments and open a false gap in a compound that is really a metal, as many with one d electron or a mixed valence are.", "The onsets share the error of HSE06's gap. In our tests on 44 magnetic insulators of 3d metals, HSE06 missed the measured gap, mostly an edge of absorption, by 0.7 eV on average, and was usually too wide.", "The remaining notes are on the crystal's structure and ground state.", "r²SCAN can choose the wrong magnetic order, or give one to a crystal that really has none."], "caution": "Some of these results are doubtful; see the notes after them.", "values": {"refractive_index_at_long_wavelengths": 2.51, "electronic_permittivity": 6.29, "refractive_index_at_589_nm": 2.71, "refractive_index_at_589_nm_by_polarisation": {"across c": 2.71, "along c": 2.9}, "birefringence_at_long_wavelengths": 0.108, "birefringence_at_589_nm": 0.189, "abbe_number": null, "onset_of_direct_absorption_at_1_per_μm_eV": 1.6, "onset_above_band_gap_eV": 0.26, "onset_of_direct_absorption_at_10_per_μm_eV": 2.06, "direct_absorption_at_589_nm_per_μm": 11, "efficiency_of_an_ideal_solar_cell_0.5_μm_thick_by_direct_absorption_percent": 21.6}, "structure": {"cell": {"a": 7.161, "c": 5.005}, "sites": [["Ca", "6h", 0.3665, 0.0947, 0.25], ["Mn", "2c", "1/3", "2/3", 0.25], ["N", "6h", 0.1118, 0.7116, 0.25]], "relaxed_in": "r²SCAN", "starting_structure": "a calculated one from the Open Quantum Materials Database"}, "ground_state": {"method": "r²SCAN", "program": "dft", "energy_above_hull_meV_per_atom": 24, "magnetic_order": "antiferromagnetic"}, "notes_on_the_results": {"notes": ["Every transition is moved up by 1.16 eV, which makes the least direct gap 1.43 eV, as in HSE06. The band gap in HSE06 is 1.33 eV, and without phonons nothing is absorbed between the two.", "The transition across r²SCAN's least direct gap, at K, is forbidden or nearly so: its Kane energy 2|p|²/m is under 0.01 eV. No transition at that point up to 3.0 eV higher has a mean Kane energy of 1 eV.", "Some polarisation reaches 1 per μm at 1.57 eV, and at 2.06 eV all of them do, a spread of 0.49 eV. By axis, it is first reached at 2.06 eV across c and 1.57 eV along c. In between, the strongest absorption falls back to 0.59 per μm, at 1.90 eV.", "Up to 8 eV, the mean ε₂, smoothed by 0.1 eV, has 5 peaks, of which the lowest in energy and the most prominent are 4.8 at 3.1 eV, 5.0 at 3.8 eV, 5.4 at 4.4 eV and 6.1 at 5.5 eV.", "Light of 589 nm lies above the direct gap, so the index there is the real part of a complex one, which we haven't tested and which can change fast with the wavelength. The mean index rises by 0.2912 from 656 to 486 nm, for an Abbe number of 5.8, which doesn't count, since the crystal absorbs at or near those wavelengths.", "Sunlight (AM1.5G) offers 35.2 mA/cm² above the band gap of 1.33 eV, of which a film 500 nm thick on a mirror, with no reflection at its front, absorbs 22.9 by direct transitions. With only the radiative loss of a perfect absorber with that gap, a film's efficiency would be 21.6%. That is as uncertain as the absorption near the edge.", "The shift exceeds the gap that it corrects, so the strength of the absorption near the edge is uncertain. Where that absorption is strong, the index is uncertain too, even at long wavelengths. In a magnet one shift for all transitions is crude, and those within an ion's own shell, which colour many such crystals, are missing.", "The remaining notes are on the crystal's structure and ground state.", "The crystal lies 24 meV per atom above another structure of this formula, one from the Materials Project in space group Cmcm.", "Calculated moments can open a gap as narrow as this crystal's in one that is really a metal, as r²SCAN's do in TaSe₂, though a real gap may also be wider."]}, "run_times": {"this_property": ["HSE06 single point with band energies (14 atoms, 36 k-points, bands at 3 k-points, spin-polarised): 52 s on 16 vCPUs (AMD EPYC).", "r²SCAN single point with independent-particle optics (14 atoms, 216 k-points, 147 bands, k·p interpolation between the k-points, spin-polarised): 53 s on 16 vCPUs (AMD EPYC).", "r²SCAN single point with independent-particle optics (14 atoms, 216 k-points, 1 k-point for the optics, 57 empty bands, spin-polarised): 37 s on 16 vCPUs (AMD EPYC).", "Together these used 38 vCPU-minutes."]}}